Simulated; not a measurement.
{"property": "capture of carriers at a defect's level", "host": "monoclinic HfO₂", "formula": "HfO2", "space_group": "P2_1/c", "defect": "Mg on a site of Hf next to an interstitial F", "symbol": "Mg_Hf–F_i", "level": "(-1/-2)", "method": "Every value is calculated by DFT, and not measured, in our plane-wave PAW DFT code. Each is under its method's name: the screened hybrid HSE06; DD-r²SCAN, which is r²SCAN with a share of 1/ε∞ = 0.22 of unscreened exact exchange; the middle-range hybrid HISS; or plain r²SCAN, whose gap is too narrow. The cell has 144 sites, on r²SCAN's lattice, with one mean-value k-point and smooth cutoffs centred on 510 eV (HSE06 and HISS) and 570 eV (DD-r²SCAN and r²SCAN). Each charge's start came from a search of many sites, shapes and spins in r²SCAN and HSE06, on an earlier build. HSE06 relaxed those starts. To find two states that a downhill path joins, one charge's structure is then given the other charge and relaxed. Each method relaxed both states at those spins, and followed each along the line through the minima, with closed shells kept unpolarised. Lower electronic states were searched for at both minima's structures, and not at the other points. The points take a looser SCF tolerance than the default, which moved a test's energy by under 0.2 meV. Where the carrier leaves its orbital on the defect, the difference of the two curves is extended as a straight line. Levels have Kumagai and Oba's correction (Phys. Rev. B 89, 195205), and count from that method's own band edges. The ions beyond the cell are added, as a second vibration that a point charge displaces, to the relaxation energies, Huang–Rhys factors, light, barriers and cross-sections. Cross-sections follow Alkauskas, Yan and Van de Walle (Phys. Rev. B 90, 075202), on each method's anharmonic curves. All take HSE06's electron–phonon coupling with the bands within 26 meV of the edge, uncorrected for the cell's charge, and a point charge's Sommerfeld factor at HSE06's harmonic mean mass. That analysis is by our own code. There is no spin–orbit coupling, dispersion term, vibrational entropy or narrowing of the gap by vibrations.", "lab_check": {"result": "This kind missed most of the marks that were set before it was compared with measurements. Only its levels passed. The figures are HSE06's, mostly for Si, Ge and GaN, and no gate oxide or silicon nitride was checked.", "levels": "Passed in HSE06 and DD-r²SCAN, and missed in the other two. 55 of 57 were found, and missed by 0.13 eV on average (10% of the gap), and by up to 0.67. DD-r²SCAN's missed by 0.13, HISS's by 0.18 and r²SCAN's by 0.28. Differences within a host missed by 0.14 eV, which is 90% of their mean size, though those over 0.2 eV had the right sign in 93% of pairs. The only three in oxides (Ga₂O₃ and ZnO) were all about 0.4 eV too shallow (34 to 71% of their depth). HSE06's gaps of GaN and AlN are 8% too narrow, and the other hybrids' 5 to 16% too wide. Oxides' gaps may be further off.", "relaxation_energies": "Missed. 20 were too large by 0.17 eV on average (53% of the measured mean), as an offset and not a factor, and the other hybrids' were larger still. In GaN about 0.07 eV of that comes from how the measured ones are defined. Changes within a host were good to 28%, and those over 0.1 eV had the right sign in 96% of pairs. Ten phonon energies were 37% too low, largely as they leave out the ions beyond the cell.", "light": "Missed. All 16 energies were too low, by 0.45 eV on average (17%; DD-r²SCAN's missed by 12% and HISS's by 11%) and by up to 1.3 in ZnO, though changes over 0.2 eV within a host all had the right sign. Ten widths in GaN were within 11% on average, but their order was unreliable.", "cross_sections": "Missed badly. 30 of 44 got a value. The 16 that release under three times their relaxation energy were off by a median factor of 10, and by up to 10⁵. The other 14 were off by a median factor of about 6,000, and by up to 10¹⁰ or more, nearly all too low, as were all 7 at attractive centres.", "barriers": "Missed. The cross-sections' own had a value for only 11, which missed by 0.02 eV on average, or as much as their size. Of the 16 classical barriers on the curves, 8 were under 0.1 eV, and the rest were 0.12 to 2.3 eV. So a high barrier or a small cross-section here doesn't show that the real capture is slow."}, "known_error": "A random sample, of 69 levels of 25 defects, was repeated in HSE06 in a cell about twice as large, at one k-point. In gaps over 2 eV the levels moved by 0.3% of the gap on average, the relaxation energies by 1.5% of their mean and the barriers by 5% of theirs. In narrower gaps those were 1.3%, 7% and 27%, the last mostly in a few cases. Cross-sections typically moved under twofold, but at worst by over 10⁵ (in Ge). By the later, fuller set of those repeats, about one in nine distances between the minima, and one in seven Huang–Rhys factors, moved by 10% or more. Searching 26 crossings in all coordinates changed their barriers by about 20% of their mean, and lowered 5 by over 0.1 eV. In a small cell, VASP's HSE06 repeated 172 sums of the two relaxation energies to 0.3% of their mean in the wider gaps, and to 0.5% in the narrower. In one more it ended in another electronic state, and was 55% higher. A barrier that rests on an extended curve is rough. Searching 61 defects again, with three times the random moves, found a lower state at 7 of their 183 stable charges (4%).", "definitions": "Q is the mass-weighted distance along the straight line from the higher charge's minimum (x = 0) to the lower's (x = 1). A charge's relaxation energy is its energy at the other's structure above its own minimum. Its phonon energy is from the cell's curvature along Q about that minimum, and its Huang–Rhys factor counts the phonons in its relaxation. A barrier on the curves is the least classical energy at which the two states meet, with the carrier at its band's edge. Tunnelling or a crossing off the line can make a real activation energy far lower, and a repulsive centre's field adds to it. Marcus's is (released − λ)²/4λ, for the mean relaxation energy λ, where the two are within twofold. A capture is inverted if it releases more than the final charge's relaxation energy. Light's energies are vertical ones, between the level and that band's edge. They're given where they lie in the gap and both charges keep the carrier on the defect, and don't show that it glows. A width is at half height, for a Gaussian. It takes one vibration along the line for all those in the cell, and so is narrower than they would give wherever soft and stiff ones both take part. A cross-section is for direct capture by many phonons alone, into one final structure, and is the coefficient over √(3kT/m), with the density-of-states mass. It leaves out capture through excited or hydrogen-like states, other vibrations, Auger capture and light, so a real one can be far larger. The carrier is taken to be in its band, though many oxides trap holes by themselves. A host's atom between the sites, with an empty site beside it, has sometimes just swung aside by about 1 Å, with its bonds whole. A small v is a vacancy.", "notes_with_values_in_HSE06_unless_they_name_another_method": ["In this host HSE06 traps a hole with no defect, about 0.11 eV from its band's edge. So a defect binds one only by as much as its level is deeper than that.", "Some of these results are doubtful; see the notes after them."], "band_gap_eV": {"HSE06": 5.72, "DD-r²SCAN": 6.58, "HISS": 6.58, "r²SCAN": 4.59}, "level_above_valence_band_eV": {"HSE06": 2.59, "DD-r²SCAN": 2.87, "HISS": 3.16, "r²SCAN": 1.6}, "distance_between_the_minima_u½Å": {"HSE06": 6.41, "DD-r²SCAN": 6.5, "HISS": 5.97, "r²SCAN": 8.08}, "longest_move_of_an_atom_Å": {"HSE06": 0.73, "DD-r²SCAN": 0.78, "HISS": 0.7, "r²SCAN": 1.03}, "part_of_each_relaxation_energy_from_ions_beyond_the_cell_eV": 0.28, "states": [{"charge": -1, "net_spin_μB": 0, "structure_in_HSE06": "One O lies between the sites, with 1 O at 1.45 Å and 3 Hf at 2.13 to 2.74 Å. One Mg lies on a 7-fold site of Hf, with 6 O at 2.03 to 2.37 Å and 1 F at 2.12 Å. One F lies 0.42 Å from a 3-fold site of O, with 1 Mg at 2.12 Å, 2 Hf at 2.14 to 2.21 Å and 6 O at 2.31 to 2.74 Å.", "relaxation_is_a_rough_one_from_an_extended_curve_in": "r²SCAN", "relaxation_energy_eV": {"HSE06": 2.79, "DD-r²SCAN": 2.91, "HISS": 3.37, "r²SCAN": 1.99}, "phonon_energy_meV": {"HSE06": 36, "DD-r²SCAN": 36, "HISS": 43, "r²SCAN": 27}, "Huang_Rhys_factor": {"HSE06": 73.0, "DD-r²SCAN": 76.0, "HISS": 75.0, "r²SCAN": 67.0}}, {"charge": -2, "net_spin_μB": 1, "structure_in_HSE06": "One O lies between the sites, with 5 O at 2.07 to 2.65 Å, 3 Hf at 2.19 to 2.31 Å and 1 F at 2.32 Å. One Mg lies on a 7-fold site of Hf, with 6 O at 2.02 to 2.41 Å and 1 F at 2.43 Å. One F lies 0.94 Å from a 3-fold site of O, with 2 Hf at 2.14 to 2.20 Å, 6 O at 2.32 to 2.68 Å and 1 Mg at 2.43 Å.", "relaxation_is_a_rough_one_from_an_extended_curve_in": "HSE06, DD-r²SCAN, HISS and r²SCAN", "relaxation_energy_eV": {"HSE06": 4.36, "DD-r²SCAN": 4.54, "HISS": 4.86, "r²SCAN": 3.82}, "phonon_energy_meV": {"HSE06": 26, "DD-r²SCAN": 26, "HISS": 27, "r²SCAN": 24}, "Huang_Rhys_factor": {"HSE06": 160.0, "DD-r²SCAN": 170.0, "HISS": 170.0, "r²SCAN": 150.0}}], "electron_capture": {"reaction": "Mg_Hf–F_i(-1) + e⁻ → Mg_Hf–F_i(-2)", "centre": "repulsive", "energy_released_eV": {"HSE06": 3.13, "DD-r²SCAN": 3.71, "HISS": 3.41, "r²SCAN": 2.98}, "barrier_rests_on_an_extended_curve_in": "DD-r²SCAN and HISS", "barrier_on_the_curves_eV": {"DD-r²SCAN": 0.04, "r²SCAN": 0.08}, "Marcus's_barrier_eV": {"HSE06": 0.01, "DD-r²SCAN": 0.0, "HISS": 0.03, "r²SCAN": 0.0}, "no_cross_section": "No usable electron–phonon coupling was obtained."}, "hole_capture": {"reaction": "Mg_Hf–F_i(-2) + h⁺ → Mg_Hf–F_i(-1)", "centre": "attractive", "energy_released_eV": {"HSE06": 2.59, "DD-r²SCAN": 2.87, "HISS": 3.16, "r²SCAN": 1.6}, "barrier_rests_on_an_extended_curve_in": "r²SCAN", "barrier_on_the_curves_eV": {"HSE06": 0.01, "DD-r²SCAN": 0.0, "HISS": 0.01, "r²SCAN": 0.08}, "Marcus's_barrier_eV": {"HSE06": 0.07, "DD-r²SCAN": 0.05, "HISS": 0.06, "r²SCAN": 0.15}, "no_cross_section": "No usable electron–phonon coupling was obtained."}, "agreement_between_methods": {"the_level_lies": {"in the gap's lower half": "HSE06, DD-r²SCAN, HISS and r²SCAN"}, "the_lower_barrier_on_the_curves_is": {"the hole's": "HSE06 and HISS", "neither, within 0.05 eV or both too high": "DD-r²SCAN and r²SCAN"}, "the_electron's_capture_is": {"not inverted": "HSE06, DD-r²SCAN, HISS and r²SCAN"}, "the_hole's_capture_is": {"not inverted": "HSE06, DD-r²SCAN, HISS and r²SCAN"}, "range_of_λ_among_the_hybrids_as_percent_of_its_mean": 14}, "atoms_in_HSE06": {"orbital_that_takes_the_carrier": "By Löwdin's projections at x = 0.43 and one k-point, which can make like atoms differ, it has 47% on O1 (mostly p) and 41% on O2 (mostly p), and 1% on the half of the atoms that is furthest from the defect.", "bonds_and_near_distances_that_change_most_Å_from_-1_to_-2": ["O2–O1 1.454 → 2.074", "O1–Hf4 2.744 → 3.352", "Hf2–O1 2.898 → 2.312", "Hf5–F1 3.277 → 2.785", "Mg1–F1 2.119 → 2.431", "O7–Mg1 2.333 → 2.198"], "columns": "atom | place at x = 0, in Å from the defect's middle | move to x = 1, in Å | moments at x = 0 and 1, in μB | Bader charges likewise", "nearest_atoms": ["F1 | -0.44 0.38 0.19 | -0.25 0.47 0.13 | 0.00 0.00 | -0.83 -0.82", "O1 | 0.02 0.18 -2.07 | 0.09 -0.48 0.55 | 0.00 0.59 | -0.70 -0.97", "Mg1 | 0.42 -0.56 1.88 | 0.05 0.05 0.08 | 0.00 0.00 | 1.78 1.77", "O2 | 0.34 1.28 -2.97 | -0.07 -0.04 0.07 | 0.00 0.33 | -0.76 -1.16", "O3 | -1.26 -1.62 1.44 | 0.08 0.10 -0.04 | 0.00 0.00 | -1.39 -1.39", "O4 | -0.70 1.00 2.60 | -0.02 -0.05 0.10 | 0.00 0.00 | -1.38 -1.37", "O5 | 1.16 -1.97 3.25 | 0.01 0.00 0.00 | 0.00 0.00 | -1.44 -1.44", "Hf1 | 1.41 -0.57 -3.50 | -0.12 0.05 0.14 | 0.00 0.00 | 2.76 2.77", "Hf2 | -2.02 -0.95 -0.35 | 0.18 0.07 -0.07 | 0.00 0.01 | 2.78 2.79", "Hf3 | 1.00 1.71 -0.84 | -0.09 -0.06 -0.03 | 0.00 0.00 | 2.78 2.78", "O6 | 1.60 -2.06 0.57 | 0.01 -0.04 -0.01 | 0.00 0.00 | -1.42 -1.41", "O7 | 2.03 0.65 0.72 | -0.10 -0.06 0.04 | 0.00 0.00 | -1.43 -1.45", "O8 | 1.70 0.61 3.49 | -0.01 -0.01 0.02 | 0.00 0.00 | -1.42 -1.43", "O9 | 2.53 0.57 -1.85 | 0.01 0.01 0.03 | 0.00 0.00 | -1.40 -1.41", "Hf4 | -1.64 2.15 -3.01 | 0.05 0.01 -0.02 | 0.00 0.00 | 2.76 2.76", "O10 | -0.75 -2.33 -1.15 | -0.10 -0.22 0.08 | 0.00 0.03 | -1.36 -1.34", "Hf5 | -2.34 2.06 2.26 | 0.03 -0.02 -0.02 | 0.00 0.00 | 2.76 2.76"]}, "curves_in_HSE06": {"columns": "x | Q in u½Å | the cell's energy in eV above its own minimum, of Mg_Hf–F_i(-1) | of Mg_Hf–F_i(-2). Brackets mark a point that the curve leaves out, as one charge's electrons are changing their state there or before it, and a dash one that wasn't obtained.", "points": ["-0.52 | -3.32 | 2.644 | (6.076)", "-0.40 | -2.58 | 1.439 | (4.875)", "-0.28 | -1.81 | 0.635 | (4.074)", "-0.16 | -1.05 | 0.193 | (3.635)", "0.00 | 0.00 | 0.000 | (3.442)", "0.14 | 0.92 | 0.113 | 2.913", "0.29 | 1.83 | 0.400 | 1.923", "0.43 | 2.75 | 0.795 | 1.162", "0.57 | 3.66 | 1.241 | 0.623", "0.71 | 4.58 | 1.696 | 0.267", "0.86 | 5.49 | 2.125 | 0.065", "1.00 | 6.41 | 2.507 | 0.000", "1.21 | 7.74 | (2.986) | 0.137", "1.44 | 9.20 | (3.515) | 0.597", "1.67 | 10.70 | (4.205) | 1.365", "1.95 | 12.51 | – | 2.616"]}, "host_crystal": {"primitive_cell_Å": ["5.1136 0.0000 -0.0068", "0.0000 5.1816 0.0000", "-0.8647 0.0000 5.2237"], "supercell_matrix": [[-1, 2, -1], [1, 2, 1], [2, -1, -1]], "nearest_image_Å": 12.4, "means_over_directions_in_r²SCAN": {"optical_permittivity": 4.55, "static_permittivity": 17.6, "mean_longitudinal_optical_phonon_meV": 83}, "masses_of_one_band_and_valley_in_HSE06": {"electron": {"density_of_states": 1.6, "harmonic_mean": 1.3}, "hole": {"density_of_states": 3.1, "harmonic_mean": 2.7}}}, "notes_on_the_results": {"notes_with_values_in_HSE06_unless_they_name_another_method": ["The search for starts, in HSE06 or r²SCAN, met a state well under its own lowest Mg_Hf–F_i(-1), at this charge or another, in which the host had rearranged further or another defect had formed. That state wasn't taken as a start.", "At the other charge's structure Mg_Hf–F_i(-1) has a lower electronic state than the one whose values are given: by 0.24 eV in HSE06 (net spin 0 μB), 0.34 eV in DD-r²SCAN (net spin 2 μB) and 0.43 eV in HISS (net spin 0 μB).", "In Mg_Hf–F_i(-1) an atom has taken another's site.", "Mg_Hf–F_i(-2) is never the lowest charge (a negative U), by at least 0.16 eV: -1 and -3 are equal at 2.18 eV from the valence band's edge.", "In HSE06, DD-r²SCAN, HISS and r²SCAN an atom moves by over 0.6 Å, so one straight vibration describes the change only roughly.", "In r²SCAN an atom ended over 0.25 Å from its start, so the values are for another structure than HSE06's."]}, "run_times": ["HSE06 relaxation and search for lower electronic states in our DFT code, 3 runs (145 atoms): 30 to 46 s each on one H100.", "HSE06 in our DFT code: both charges' relaxations, the points of both curves, and the searches for lower electronic states (145 atoms): 327 s on one H100.", "HSE06 relaxation of the perfect supercell, and band edges in the primitive cell, in our DFT code (144 atoms): 19 s on one H200.", "DD-r²SCAN in our DFT code: both charges' relaxations, the points of both curves, and the searches for lower electronic states (145 atoms): 544 s on one H100.", "DD-r²SCAN relaxation of the perfect supercell, and band edges in the primitive cell, in our DFT code (144 atoms): 26 s on one H200.", "HISS in our DFT code: both charges' relaxations, the points of both curves, and the searches for lower electronic states (145 atoms): 418 s on one H100.", "HISS relaxation of the perfect supercell, and band edges in the primitive cell, in our DFT code (144 atoms): 49 s on one H200.", "r²SCAN in our DFT code: both charges' relaxations, the points of both curves, and the searches for lower electronic states (145 atoms): 2,064 s on 32 vCPUs (AMD EPYC 9755).", "r²SCAN relaxation of the perfect supercell, and band edges in the primitive cell, in our DFT code (144 atoms): 21 s on 32 vCPUs (AMD EPYC)."]}